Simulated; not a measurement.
{"formula": "C2H7BF4N4O", "space_group": "P2_1/c", "property": "relaxed structure and formation energy", "method": {"name": "r²SCAN+rVV10", "program": "dft", "known_error": "On molecular and organic crystals with hydrogen in our tests, none with a Hubbard U, it put 14 formation energies 0.1 eV per atom below their measured enthalpies, and made volumes 5% too small, on average. Its competing phases and elements may have used any of our builds. Put on one zero, their energies agreed within 0.13 meV per atom in nine of ten, but about one magnetic run in fifty ended in another state."}, "notes": ["The hull is built from a list of measured and predicted phases of these elements, in the same method. Most of those were relaxed by a learned potential and then loosely by DFT, which in a few left the potential's cell as it was.", "The formation energy leaves out zero-point energy, which matters with so much hydrogen, and in our tests those of compounds rich in N–H bonds lay 0.06 to 0.19 eV per atom below their measured enthalpies.", "The cohesive energy is relative to free atoms, and not to free molecules.", "The groups are judged by their atoms' distances, and leave out bonds to metals.", "A label such as C1 counts that element's sites, in the structure's order.", "The formation energy is relative to graphite, H₂ molecules, α-rhombohedral B, O₂ molecules, N₂ molecules and F₂ molecules.", "Our list of phases has no other structure of this formula, so none was compared.", "In a crystal of molecules, the gap in r²SCAN+rVV10 was typically 35 to 45% narrower than by G₀W₀ in our tests."], "structure": {"cell": {"a": 7.792, "b": 9.296, "c": 9.455, "beta": 106.1}, "sites": [["C", "4e", 0.1279, 0.2128, 0.4887], ["C", "4e", 0.1326, 0.6059, 0.1865], ["H", "4e", 0.0887, 0.1783, 0.2649], ["H", "4e", 0.1259, 0.5627, 0.3963], ["H", "4e", 0.1743, 0.6471, -0.0097], ["H", "4e", 0.322, 0.516, 0.355], ["H", "4e", 0.358, 0.5768, 0.1243], ["H", "4e", 0.3553, 0.2267, 0.4206], ["H", "4e", 0.3715, 0.2148, 0.0979], ["B", "4e", 0.3377, 0.5542, 0.7153], ["O", "4e", 0.0589, 0.2211, 0.5914], ["N", "4e", 0.0366, 0.1588, 0.3512], ["N", "4e", 0.1973, 0.5575, 0.3221], ["N", "4e", 0.2263, 0.6002, 0.0897], ["N", "4e", 0.2949, 0.2461, 0.9983], ["F", "4e", 0.1638, 0.5445, 0.6246], ["F", "4e", 0.3479, 0.647, 0.8319], ["F", "4e", 0.3949, 0.0858, 0.2731], ["F", "4e", 0.4548, 0.5976, 0.6342]], "relaxed_in": "r²SCAN+rVV10", "before_relaxation": {"source": "a measured one from the Crystallography Open Database", "space_group": "P2_1/c", "cell": {"a": 7.841, "b": 9.637, "c": 9.52, "beta": 105.69}, "sites": [["C", "4e", 0.1271, 0.2122, 0.487], ["C", "4e", 0.1317, 0.6077, 0.1852], ["H", "4e", 0.0786, 0.1719, 0.2805], ["H", "4e", 0.1368, 0.5642, 0.3778], ["H", "4e", 0.1821, 0.6386, 0.0056], ["H", "4e", 0.298, 0.5267, 0.3471], ["H", "4e", 0.334, 0.5746, 0.1154], ["H", "4e", 0.338, 0.2346, 0.428], ["H", "4e", 0.3573, 0.2204, 0.0783], ["B", "4e", 0.3399, 0.5529, 0.7149], ["O", "4e", 0.059, 0.2199, 0.5889], ["N", "4e", 0.0359, 0.1601, 0.3508], ["N", "4e", 0.1952, 0.5615, 0.3193], ["N", "4e", 0.2236, 0.6014, 0.0889], ["N", "4e", 0.2921, 0.2486, 0.9949], ["F", "4e", 0.1693, 0.5433, 0.6242], ["F", "4e", 0.3459, 0.6419, 0.8292], ["F", "4e", 0.3955, 0.0812, 0.2716], ["F", "4e", 0.4565, 0.5955, 0.6364]]}}, "values": {"formation_energy_eV_per_atom": -1.204, "energy_above_hull_meV_per_atom": 19, "cohesive_energy_eV_per_atom": 4.55, "band_gap_eV": 5.52, "gap_is_direct": false, "least_direct_gap_eV": 5.55, "density_g_per_cm3": 1.92, "volume_Å3_per_atom": 8.66, "magnetic_order": "none", "covalent_groups_of_non_metals_per_formula_unit": {"C2H7N4O": 1, "BF4": 1}, "dimensions_of_bonding": 0, "is_polar": false, "nearest_neighbours_Å": {"H–N": 1.01, "C–O": 1.24, "C–N": 1.32, "B–F": 1.38}, "neighbours": {"C1": "1 O at 1.24 Å and 2 N at 1.33 and 1.39 Å", "C2": "3 N (2 at 1.32 and 1 at 1.36 Å)", "H1 and H3": "1 N at 1.01 to 1.02 Å, facing 1 O at 1.85 to 1.90 Å (N–H···O 129 to 145°)", "H2, H4 and H7": "1 N at 1.01 Å, facing 1 F at 2.01 to 2.10 Å (N–H···F 140 to 164°)", "H5 and H6": "1 N at 1.01 Å, facing 1 F at 1.90 to 2.00 Å (N–H···F 150 to 162°)", "B": "4 F at 1.38 to 1.43 Å", "O": "1 C at 1.24 Å", "N1": "1 H at 1.02 Å and 2 C at 1.36 and 1.39 Å (C–N–C 126°)", "N2, N3 and N4": "2 H at 1.01 Å (118 to 120° apart) and 1 C at 1.32 to 1.33 Å", "F1, F2, F3 and F4": "1 B at 1.38 to 1.43 Å"}, "lowest_mixture_of_other_formulas": [{"formula": "NH4BF4", "space_group": "Pnma", "share_of_atoms": 0.46, "formation_energy_eV_per_atom": -1.911, "structure_is_from": "the Materials Project"}, {"formula": "NH4F", "space_group": "P-43m", "share_of_atoms": 0.16, "formation_energy_eV_per_atom": -0.962, "structure_is_from": "our own calculations"}, {"formula": "NH4HCO3", "space_group": "Pccn", "share_of_atoms": 0.139, "formation_energy_eV_per_atom": -0.965, "structure_is_from": "the Materials Project"}, {"formula": "N2", "space_group": "P4_2/mnm", "share_of_atoms": 0.122, "formation_energy_eV_per_atom": -0.047, "structure_is_from": "the Materials Project"}, {"formula": "C", "share_of_atoms": 0.091}, {"formula": "NH4B3O5", "space_group": "C2/c", "share_of_atoms": 0.029, "formation_energy_eV_per_atom": -1.793, "structure_is_from": "the Materials Project"}], "energy_above_that_mixture_meV_per_atom": 19}, "measured": ["Measured at 120 K: a = 7.841 Å, b = 9.637 Å, c = 9.520 Å and β = 105.69° (Fridrichová et al., Acta Crystallographica E, 2012; COD 2234321). The relaxed volume is 5.0% smaller. In the measured cell, the relaxed fractional coordinates put every atom but H within 0.06 Å of its measured place, and every H within 0.22 Å. A measured place of H is often rough, above all where it was found with X-rays, which hardly see H and put it too near the atom that it is bonded to.", "Measured: volume 9.11 Å³/atom (120 K, diffraction)."], "notes_on_the_results": {"notes": ["DFT reaches this structure both by itself and after a learned potential has taken the relaxation's first steps. No distortion of lower symmetry was looked for, except any that an order of spins or orbitals brings, so the crystal may be unstable against one.", "Through its 1 O and 2 N, C1 shares a corner with 1 C (C–N–C 126°). Through its 3 N, C2 shares a corner with 1 C (C–N–C 126°). Through its 4 F, B shares no corner.", "The strongest bonds, judged by their lengths, form separate C₂H₇ON₄ and BF₄ groups, and the shortest contact between those is H–O at 1.85 Å. That joins two of one kind of part, and not parts of different kinds. Between atoms other than H it is O–N at 2.75 Å.", "The NH₄F in the mixture lies 11 meV per atom below a measured form, which is in space group P6_3mc (COD 2107259).", "The relaxed crystal is itself among the listed phases, one from the Materials Project, and the Materials Project or the COD lists a sample in its space group.", "No moments survive from a start with parallel spins.", "The band gap is indirect, from the zone-boundary point k = (0.5, 0.5, −0.5) to the zone-boundary point k = (0.5, 0, 0). The least direct gap lies at a point near k = (0.13, 0, 0.23). Here k is in the reciprocal axes of the conventional cell."]}, "run_times": {"relaxation_and_ground_state": ["The learned potential PET-MAD, first guess at the structure, which DFT may not use (76 atoms): 71 s on 4 vCPUs (AMD EPYC).", "r²SCAN+rVV10 single point, 2 runs (76 atoms, 16 k-points, spin-polarised): 45 to 56 s each on 4 vCPUs.", "r²SCAN+rVV10 relaxation, 2 runs (76 atoms): 4 s (60 k-points, 2 steps) and 8 s (16 k-points, 11 steps) on one H100 GPU.", "r²SCAN+rVV10 relaxation, 2 runs (76 atoms, 12 k-points): 27 s (3 steps) and 73 s (9 steps) on 4 vCPUs.", "r²SCAN+rVV10 single point with band energies, 2 runs (76 atoms, 16 k-points): 27 s (bands at 69 k-points) and 34 s (bands at 72 k-points) on 16 vCPUs (AMD EPYC).", "Together these used 34 vCPU-minutes and 12 s of an H100."]}}